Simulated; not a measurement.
{"formula": "La3NiCu", "space_group": "C2/m", "property": "plasma frequency and Fermi velocity", "method": {"name": "r²SCAN", "program": "The DFT code and BoltzTraP2 26.3.1", "known_error": "In our tests on 28 metals, its plasma frequencies missed the measured ones by 13% in the median and were mostly too high, most of all in the magnets Fe and FeSn, at 1.7 and 2.6 times the measured."}, "notes": ["BoltzTraP2 interpolated the bands from 4505 irreducible k-points. The sums over the Fermi surface are at 300 K, without spin–orbit coupling. The plasma frequency is Drude's, unscreened. All electrons are taken to have one mean free path λ, which isn't calculated. Correlations that make electrons heavier are left out.", "These are the figures of the magnetic order that is given, and can change much with that order."], "caution": "The crystal's structure or ground state is in some doubt; see the notes after the results.", "values": {"plasma_frequency_eV": 2.78, "rms_fermi_velocity_1e5_m_per_s": 2.9, "resistivity_times_mean_free_path_1e-16_ohm_m2": 19.6, "lowest_plasma_frequency_eV": 2.21, "highest_plasma_frequency_eV": 3.13, "resistivity_times_mean_free_path_along_best_axis_1e-16_ohm_m2": 16.0, "resistivity_times_mean_free_path_along_worst_axis_1e-16_ohm_m2": 30.3, "spin_polarisation_of_current_percent": 11}, "structure": {"cell": {"a": 11.017, "b": 6.771, "c": 7.788, "beta": 111.18}, "sites": [["La", "4i", 0.0078, 0, 0.2382], ["La", "4i", 0.3128, 0, 0.1461], ["La", "4i", 0.3145, 0, 0.6703], ["Ni", "4g", 0, 0.3096, 0], ["Cu", "4h", 0, 0.314, 0.5]], "relaxed_in": "r²SCAN", "starting_structure": "a calculated one from the Alexandria database"}, "ground_state": {"method": "r²SCAN", "program": "dft", "energy_above_hull_meV_per_atom": 47, "magnetic_order": "ferromagnetic", "kind_of_order_is_decided_in_this_method": false}, "notes_on_the_results": {"notes": ["The plasma frequency is 3.13 eV along b, 2.91 at 4° from c and 2.21 at 4° from the normal to the bc plane, with a root mean square of 2.78.", "The resistivity times λ is 16.0 × 10⁻¹⁶ Ω m² along b, 17.3 at 5° from c and 30.3 at 5° from the normal to the bc plane, with a harmonic mean of 19.6.", "The mean plasma frequency is 2.06 eV for the majority spin and 1.86 eV for the minority spin, which add in squares. In these sums the two spins have 0.55 and 0.40 states per eV and atom, with root-mean-square velocities of 2.84 and 2.97 × 10⁵ m/s. With one relaxation time, the current's spin polarisation is 11%, in favour of the majority spin.", "The remaining notes are on the crystal's structure and ground state.", "The magnetic order is undecided, since the lowest states are too close to rank with confidence. DFT often gives a metal weak moments that the real one lacks, so this one's may not be real."]}, "run_times": {"this_property": ["r²SCAN single point with band energies, 19 runs (10 atoms, 360 k-points, spin-polarised): from 71 s (bands at 88 k-points) to 2.6 min (bands at 564 k-points) on 16 vCPUs (AMD EPYC), summing to 35 min.", "BoltzTraP2, band interpolation and Boltzmann transport, 4 runs (10 atoms, 16 bands): from 5 s (226 irreducible k-points) to 17 s (1,581 irreducible k-points) on 4 vCPUs (AMD EPYC), summing to 35 s.", "BoltzTraP2, band interpolation and Boltzmann transport (10 atoms, 16 bands, 4,505 irreducible k-points): 53 s on 32 vCPUs (Intel Xeon).", "Together these used 9.8 vCPU-hours."]}}